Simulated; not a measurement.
{"material": "C2/m Nb₆C₅(11-1) on I4/mcm CoSn₂(110)", "family": "joints between two conductors", "design": {"substrate": "CoSn2", "film": "Nb6C5", "fit": 1}, "method": "One abrupt interface between two stoichiometric slabs in vacuum, at 0 K, with the film strained to the substrate. Indices are on the axes of each space group's standard setting. Each crystal was relaxed beforehand in r²SCAN+rVV10 in VASP. The learned potential PET-MAD ranked its faces and endings, and with D3 chose the arrangement, and but for magnetic metals and some other magnets set the film's thinning and inner displacements and each slab's far face, which DFT holds as they are. r²SCAN+rVV10 in our DFT code (PAW, 480 eV, dipole correction) relaxed up to 6 Å on each side of the interface, and the same atoms of each slab alone, for up to three pairs of endings. The values are those of the pair with the highest work of separation less the cost of its two cuts, which is the potential's less what the bare slabs gain in DFT.", "check_against_measurements": {"summary": "The works were compared with published values for 30 pairs. The 6 pairs of solid elements, whose values rest on estimated surface energies, were 0.27 J/m² off (root mean square), but the 24 of a metal on a carbide, nitride or boride, mostly measured as liquid drops and then raised by 28% (the median by which the solid metals' calculated surface energies exceed their liquids' measured surface tensions), were 1.3 J/m² too high on average, and their differences hardly beat predicting none (1.15 against 1.26 J/m²). The work functions of 41 faces, nearly all of elements, were 0.31 eV off, and 0.11 eV too low on average. Works between other compounds, and the distance, are unchecked. About a fifth of the library was added after this comparison: most of its magnets, ordered alloys and semimetals, every crystal of over 24 atoms, and those with Pr, Nd or a noble gas.", "properties": {"work of separation": {"bar": "missed, with an error in a change of 1.18 J/m², against a bar of 0.45 and 1.44 for predicting no change", "least_change_taken_as_resolved": "1.45 J/m²"}, "contact potential": {"bar": "missed, with an error in a change of 0.41 eV, against a bar of 0.30 and 0.82 for predicting no change", "least_change_taken_as_resolved": "0.45 eV"}}}, "warnings": ["Nothing tests how far the two crystals would react in time, or whether this interface could be grown. Other faces, endings or oxygen contents can give very different values."], "caution": "Some of these results are doubtful; see the notes after them.", "substrate": {"formula": "CoSn2", "space_group": "I4/mcm", "lattice_lengths_A": [6.29, 6.29, 5.416], "face": "(110)", "cells_in_the_ending": 1, "outer_planes_before_relaxing": "Sn, Co₂ at 0.7 Å, Sn at 1.5 Å, Sn₂ at 3.0 Å", "on_the_relaxed_bare_face": "each element's outermost atom lies at a depth of 0.0 Å for Sn and 1.0 Å for Co", "bare_work_function_eV": 4.47}, "film": {"formula": "Nb6C5", "space_group": "C2/m", "lattice_lengths_A": [5.478, 9.474, 5.469], "face": "(11-1)", "cells_in_the_ending": 1, "outer_planes_before_relaxing": "Nb₂, C₂ at 0.7 Å, Nb₂ at 1.3 Å, C₂ at 2.0 Å", "on_the_relaxed_bare_face": "each element's outermost atom lies at a depth of 0.0 Å for Nb and 0.4 Å for C", "note": "The lattice lengths are the unstrained crystal's, and the bare levels the strained film's.", "bare_work_function_eV": 3.63}, "fit": "3 cells of Nb₆C₅(11-1) on 4 of CoSn₂(110), with [1-10] along [001], in 96.3 Å² and 171 atoms; the film is strained by −1.0% and −1.8% in the plane and +0.9% along its normal", "values": {"work_of_separation_J_per_m2": 2.71, "shortest_distance_across_A": 1.85, "contact_potential_eV": -0.84}, "standard_errors": {}, "definitions": {"work_of_separation_J_per_m2": "The energy to part the interface into two relaxed slabs, with the film still strained.", "shortest_distance_across_A": "The shortest distance between an atom of the substrate and one of the film.", "contact_potential_eV": "The film's work function less the substrate's, on the bare faces that join."}, "search": ["the learned potential PET-MAD, with D3's dispersion, relaxed 64 placings of 6 pairs of endings, and has a work of separation of 2.86 J/m² for this one", "CoSn₂ ends, before relaxing and in one cell of its face, in Sn, Co₂ at 0.7 Å, Sn at 1.5 Å, Sn₂ at 3.0 Å", "Nb₆C₅ ends, before relaxing and in one cell of its face, in Nb₂, C₂ at 0.7 Å, Nb₂ at 1.3 Å, C₂ at 2.0 Å"], "other_endings": ["in the same DFT with CoSn₂ ending in Sn, Sn at 1.5 Å, Co₂ at 2.2 Å, Sn at 3.0 Å (the cut goes through a plane of Sn₂, and leaves it partly filled, with Sn), which ranks 0.32 J/m² behind: contact potential −0.78 eV and work of separation 2.36 J/m², with a bare work function of 4.41 eV for CoSn₂ and C–Sn nearest across (its joined cell's furthest atom, of Sn, moved 2.85 Å; less sure, for a rearranged joined cell and a rearranged bare slab)", "in the same DFT with Nb₆C₅ ending in C, Nb₂ at 0.7 Å, C₂ at 1.4 Å, Nb₂ at 2.0 Å, which ranks 0.53 J/m² behind: contact potential −0.04 eV and work of separation 2.20 J/m², with a bare work function of 4.42 eV for Nb₆C₅ and C–Co nearest across (its joined cell's furthest atom, of Sn, moved 0.96 Å)"], "bonding": "shortest distance across 1.85 Å (C–Co, the film's atom first); contacts within 1.17 times their covalent radii and 0.7 Å of both atoms' shortest: C–Co 2.1 per nm² at 1.85–1.87 Å, C–Sn 1.0 per nm² at 2.27 Å, Nb–Co 10.4 per nm² at 2.51–3.34 Å, Nb–Sn 14.5 per nm² at 2.78–3.53 Å", "structure": {"cell_A": [[2.816, 4.626, 0.0], [-15.196, 9.252, 0.0], [0.0, 0.0, 38.4]], "symbols": "Sn Sn Sn Co Co Sn Sn Sn Sn Co Co Sn Sn Sn Sn Co Co Sn Sn Sn Sn Co Co Sn Sn Sn Sn Co Co Sn Sn Sn Sn Co Co Sn Sn Sn Sn Co Co Sn Sn Sn Sn Co Co Sn Sn Sn Sn Co Co Sn Sn Sn Sn Co Co Sn Sn Sn Sn Co Co Sn Sn Sn Sn Co Co Sn C Nb Nb C C Nb Nb C C Nb Nb C Nb Nb C C Nb Nb C C Nb Nb C Nb Nb C C Nb Nb C C Nb Nb C Nb Nb C C Nb Nb C C Nb Nb C Nb Nb C C Nb Nb C C Nb Nb C Nb Nb C C Nb Nb C C Nb Nb C Nb Nb C C Nb Nb C C Nb Nb C Nb Nb C C Nb Nb C C Nb Nb C Nb Nb C C Nb Nb C C Nb Nb", "substrate_atoms": 72, "positions_from_the_learned_potential_A": [[-5.6, 6.59, 6.79], [-2.97, 4.99, 6.78], [-8.09, 8.1, 8.2], [-5.48, 8.1, 9.1], [-6.89, 5.78, 9.09], [-4.29, 5.78, 9.72], [-9.34, 8.86, 11.24], [-6.84, 7.33, 11.24], [-4.29, 5.78, 12.71], [-6.89, 5.78, 13.45], [-5.49, 8.1, 13.45], [-8.14, 8.16, 14.24], [-5.71, 6.75, 15.51], [-2.91, 4.83, 15.6], [-8.07, 8.47, 17.41], [-5.53, 8.13, 17.81], [-6.7, 5.43, 19.22], [-2.91, 7.77, 18.71], [-10.81, 6.59, 6.79], [-8.18, 4.99, 6.78], [-13.3, 8.1, 8.2], [-10.69, 8.1, 9.1], [-9.28, 10.41, 9.09], [-9.5, 5.78, 9.72], [-11.74, 13.48, 11.24], [-9.23, 11.96, 11.24], [-6.68, 10.41, 12.71], [-9.28, 10.41, 13.45], [-10.69, 8.1, 13.45], [-13.29, 8.1, 14.18], [-10.72, 6.59, 15.69], [-8.17, 5.04, 15.68], [-13.27, 8.13, 17.16], [-10.66, 8.06, 17.95], [-9.4, 10.59, 17.77], [-9.03, 6.05, 18.6], [-13.2, 11.21, 6.79], [-10.57, 9.61, 6.78], [-0.49, 3.47, 8.2], [2.11, 3.47, 9.1], [-14.49, 10.41, 9.09], [-11.89, 10.41, 9.72], [-1.75, 4.23, 11.24], [0.76, 2.71, 11.24], [-11.89, 10.41, 12.71], [-14.49, 10.41, 13.45], [-13.08, 12.72, 13.45], [-0.46, 3.41, 14.25], [-13.16, 11.16, 15.66], [-10.65, 9.64, 15.67], [-0.62, 3.1, 17.54], [1.86, 3.33, 19.2], [-14.32, 10.29, 17.84], [-11.78, 10.34, 18.76], [-3.21, 1.96, 6.79], [-0.58, 0.36, 6.78], [-5.7, 3.47, 8.2], [-3.09, 3.47, 9.1], [-1.68, 5.78, 9.09], [-1.9, 1.16, 9.72], [-4.14, 8.86, 11.24], [-1.63, 7.33, 11.24], [0.92, 5.78, 12.71], [-1.69, 5.78, 13.45], [-3.09, 3.47, 13.45], [-2.88, 8.08, 14.21], [-0.41, 6.42, 15.65], [2.2, 4.96, 15.7], [-4.66, 5.53, 17.68], [-2.1, 5.42, 18.19], [-3.26, 3.19, 17.71], [0.32, 5.53, 18.78], [-9.62, 7.39, 31.62], [-11.82, 11.73, 30.9], [-9.67, 9.33, 30.86], [-7.66, 9.12, 30.37], [-9.73, 11.47, 30.45], [-10.45, 6.64, 29.9], [-12.59, 8.85, 29.55], [-10.44, 8.7, 29.03], [-12.5, 11.03, 29.01], [-10.48, 10.8, 28.32], [-8.4, 8.43, 28.27], [-13.21, 8.29, 27.65], [-11.09, 8.15, 26.96], [-13.15, 10.4, 26.91], [-11.12, 10.17, 26.28], [-9.03, 7.87, 26.27], [-11.05, 12.31, 25.71], [-9.07, 9.93, 25.48], [-6.95, 9.75, 24.92], [-11.81, 7.46, 24.91], [-9.79, 7.23, 24.28], [-11.84, 9.48, 24.23], [-9.72, 9.33, 23.53], [-7.59, 9.21, 22.87], [-9.65, 11.47, 22.86], [-10.46, 6.59, 22.14], [-12.51, 8.92, 22.12], [-10.37, 8.72, 21.59], [-12.49, 11.04, 21.5], [-10.44, 10.81, 20.86], [-8.32, 8.49, 20.79], [-13.25, 8.2, 20.18], [-8.5, 10.5, 20.19], [-2.68, 7.39, 31.62], [-7.7, 7.11, 30.9], [-5.55, 4.71, 30.86], [-3.54, 4.49, 30.37], [-5.61, 6.84, 30.45], [-3.5, 6.64, 29.9], [-5.65, 8.85, 29.55], [-6.32, 4.07, 29.03], [-8.38, 6.41, 29.01], [-6.35, 6.17, 28.32], [-4.27, 3.8, 28.27], [-6.27, 8.29, 27.65], [-4.15, 8.15, 26.96], [-9.02, 5.77, 26.91], [-6.99, 5.55, 26.28], [-4.91, 3.25, 26.27], [-6.93, 7.68, 25.71], [-4.94, 5.31, 25.48], [-2.81, 5.13, 24.95], [-4.86, 7.46, 24.92], [-2.84, 7.22, 24.3], [-7.71, 4.86, 24.24], [-5.58, 4.71, 23.56], [-3.44, 4.56, 22.94], [-5.52, 6.83, 22.88], [-3.47, 6.59, 22.26], [-5.54, 8.92, 22.17], [-6.22, 4.08, 21.63], [-8.38, 6.4, 21.45], [-6.25, 6.19, 20.87], [-4.13, 3.85, 20.88], [-6.29, 8.25, 20.27], [-4.2, 5.87, 20.39], [1.45, 2.76, 31.62], [-3.57, 2.48, 30.9], [1.4, 4.71, 30.86], [-14.61, 9.12, 30.37], [-1.48, 2.22, 30.45], [0.62, 2.02, 29.9], [-1.52, 4.22, 29.55], [0.63, 4.07, 29.03], [-1.43, 6.41, 29.01], [-2.22, 1.54, 28.32], [-12.52, 13.05, 28.27], [-2.14, 3.66, 27.65], [-0.02, 3.52, 26.96], [-2.08, 5.77, 26.91], [-0.05, 5.55, 26.28], [-13.16, 12.5, 26.27], [-2.8, 3.06, 25.71], [-0.81, 0.68, 25.48], [-13.89, 9.75, 24.91], [-0.73, 2.84, 24.93], [1.29, 2.6, 24.28], [-0.75, 4.87, 24.25], [1.36, 4.72, 23.55], [-14.53, 9.2, 22.87], [-1.38, 2.23, 22.88], [0.63, 1.99, 22.21], [-1.4, 4.31, 22.17], [0.72, 4.16, 21.61], [-1.4, 6.38, 21.41], [-2.06, 1.63, 20.87], [-12.44, 13.17, 20.78], [-2.17, 3.67, 20.26], [0.02, 1.39, 20.21]], "relaxed_positions_A": [[-5.6, 6.59, 6.79], [-2.97, 4.99, 6.78], [-8.09, 8.1, 8.2], [-5.48, 8.1, 9.1], [-6.89, 5.78, 9.09], [-4.29, 5.78, 9.72], [-9.34, 8.86, 11.24], [-6.84, 7.33, 11.24], [-4.29, 5.78, 12.71], [-6.89, 5.78, 13.45], [-5.49, 8.1, 13.45], [-8.17, 8.17, 14.24], [-5.79, 6.8, 15.55], [-2.84, 4.82, 15.63], [-8.07, 8.54, 17.56], [-5.51, 8.16, 17.81], [-6.57, 5.42, 19.3], [-2.89, 7.79, 18.66], [-10.81, 6.59, 6.79], [-8.18, 4.99, 6.78], [-13.3, 8.1, 8.2], [-10.69, 8.1, 9.1], [-9.28, 10.41, 9.09], [-9.5, 5.78, 9.72], [-11.74, 13.48, 11.24], [-9.23, 11.96, 11.24], [-6.68, 10.41, 12.71], [-9.28, 10.41, 13.45], [-10.69, 8.1, 13.45], [-13.29, 8.11, 14.19], [-10.76, 6.58, 15.75], [-8.19, 5.05, 15.67], [-13.35, 8.12, 17.21], [-10.69, 8.0, 18.09], [-9.51, 10.58, 17.8], [-8.86, 6.03, 18.63], [-13.2, 11.21, 6.79], [-10.57, 9.61, 6.78], [-0.49, 3.47, 8.2], [2.11, 3.47, 9.1], [-14.49, 10.41, 9.09], [-11.89, 10.41, 9.72], [-1.75, 4.23, 11.24], [0.76, 2.71, 11.24], [-11.89, 10.41, 12.71], [-14.49, 10.41, 13.45], [-13.08, 12.72, 13.45], [-0.45, 3.42, 14.23], [-13.21, 11.13, 15.65], [-10.65, 9.62, 15.69], [-0.58, 3.16, 17.54], [2.05, 3.37, 19.25], [-14.47, 10.26, 17.83], [-11.9, 10.33, 18.77], [-3.21, 1.96, 6.79], [-0.58, 0.36, 6.78], [-5.7, 3.47, 8.2], [-3.09, 3.47, 9.1], [-1.68, 5.78, 9.09], [-1.9, 1.16, 9.72], [-4.14, 8.86, 11.24], [-1.63, 7.33, 11.24], [0.92, 5.78, 12.71], [-1.69, 5.78, 13.45], [-3.09, 3.47, 13.45], [-2.89, 8.09, 14.15], [-0.42, 6.48, 15.71], [2.17, 4.98, 15.65], [-4.59, 5.59, 17.67], [-1.93, 5.49, 18.27], [-3.17, 3.29, 17.79], [0.5, 5.53, 18.77], [-9.45, 7.35, 31.66], [-11.66, 11.7, 30.94], [-9.5, 9.29, 30.91], [-7.5, 9.08, 30.41], [-9.56, 11.43, 30.49], [-10.28, 6.6, 29.95], [-12.42, 8.81, 29.6], [-10.27, 8.66, 29.07], [-12.33, 11.0, 29.06], [-10.31, 10.76, 28.37], [-8.23, 8.39, 28.31], [-13.04, 8.25, 27.69], [-10.93, 8.11, 27.0], [-12.98, 10.36, 26.96], [-10.95, 10.13, 26.33], [-8.87, 7.83, 26.32], [-10.89, 12.27, 25.75], [-8.9, 9.89, 25.52], [-6.79, 9.71, 24.98], [-11.65, 7.41, 24.96], [-9.63, 7.18, 24.34], [-11.69, 9.43, 24.3], [-9.57, 9.28, 23.58], [-7.44, 9.17, 22.93], [-9.5, 11.42, 22.9], [-10.31, 6.54, 22.2], [-12.35, 8.87, 22.17], [-10.22, 8.69, 21.65], [-12.33, 10.97, 21.54], [-10.27, 10.75, 20.92], [-8.17, 8.45, 20.84], [-13.11, 8.12, 20.22], [-8.34, 10.47, 20.23], [-2.51, 7.35, 31.66], [-7.53, 7.07, 30.94], [-5.38, 4.67, 30.91], [-3.37, 4.45, 30.41], [-5.44, 6.8, 30.49], [-3.34, 6.6, 29.95], [-5.48, 8.81, 29.6], [-6.15, 4.03, 29.07], [-8.21, 6.37, 29.06], [-6.18, 6.13, 28.37], [-4.1, 3.76, 28.31], [-6.1, 8.25, 27.69], [-3.98, 8.11, 27.0], [-8.85, 5.73, 26.96], [-6.82, 5.51, 26.33], [-4.74, 3.21, 26.32], [-6.76, 7.65, 25.75], [-4.77, 5.27, 25.52], [-2.65, 5.09, 24.99], [-4.7, 7.41, 24.96], [-2.7, 7.18, 24.35], [-7.56, 4.81, 24.3], [-5.44, 4.66, 23.61], [-3.29, 4.53, 22.97], [-5.39, 6.79, 22.92], [-3.34, 6.54, 22.29], [-5.4, 8.87, 22.22], [-6.08, 4.03, 21.67], [-8.22, 6.33, 21.5], [-6.09, 6.15, 20.93], [-4.0, 3.82, 20.97], [-6.16, 8.19, 20.3], [-4.05, 5.81, 20.39], [1.61, 2.72, 31.66], [-3.4, 2.44, 30.94], [1.57, 4.67, 30.91], [-14.44, 9.08, 30.41], [-1.31, 2.18, 30.49], [0.79, 1.98, 29.95], [-1.35, 4.19, 29.6], [0.8, 4.03, 29.07], [-1.27, 6.37, 29.06], [-2.06, 1.51, 28.37], [-12.36, 13.01, 28.31], [-1.97, 3.62, 27.69], [0.14, 3.48, 27.0], [-1.91, 5.73, 26.96], [0.12, 5.51, 26.33], [-12.99, 12.46, 26.32], [-2.63, 3.02, 25.75], [-0.65, 0.64, 25.52], [-13.73, 9.71, 24.96], [-0.57, 2.8, 24.97], [1.44, 2.56, 24.34], [-0.61, 4.82, 24.3], [1.52, 4.67, 23.6], [-14.38, 9.16, 22.89], [-1.22, 2.18, 22.91], [0.79, 1.94, 22.26], [-1.25, 4.27, 22.22], [0.86, 4.1, 21.67], [-1.26, 6.32, 21.43], [-1.92, 1.57, 20.91], [-12.28, 13.14, 20.83], [-2.06, 3.61, 20.3], [0.15, 1.35, 20.25]], "largest_force_eV_per_A": 0.067}, "notes_on_the_results": {"warnings": ["The joined cell has rearranged, moving an atom of Co in CoSn₂ by 2.5 Å, and another search could end elsewhere."]}, "run_times": ["structure search with the learned potential PET-MAD and D3 (171 atoms): 460 s on 16 vCPUs (Intel Xeon).", "r²SCAN+rVV10 relaxation of a slab in our DFT code, 7 runs (72 to 171 atoms): 194 to 1,645 s each on 16 vCPUs (Intel Xeon).", "r²SCAN+rVV10 single point of a slab in our DFT code, 7 runs (72 to 171 atoms): 101 to 607 s each on 16 vCPUs (AMD EPYC, Intel Xeon)."]}